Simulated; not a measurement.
{"formula": "SrLaAgSe2S", "space_group": "Cmcm", "property": "orbital make-up of the electronic states", "method": {"name": "r²SCAN+rVV10, with Löwdin's projections of the states", "program": "our DFT code", "known_error": "In our tests on 61 crystals, our DFT code and VASP agreed within 0.05 eV on a centre and 1 point on a share nine times in ten, but another choice of orbitals often changes a share by 10 to 60% of itself, and typically moves a centre by 0.1 eV, or by 0.3 for an early metal's d and 0.7 for a metal's p."}, "notes": ["Our DFT code projects the states on free atoms' orbitals, made orthogonal by Löwdin's method, and our own script averages over energy, so counts and shares are approximate.", "A shell's centre is the mean energy of the middle 80% of its filled states, over all its element's atoms, and its marks are the means around their 10% and 90% points. Its count includes its share of the bonds, so a formally empty shell has one too.", "Energies are from the valence-band top, and states are counted down to −12 eV, or −17 for La 5d, Se 4p and S 3p. A shell may have gaps between its marks, so its centre is a mean and needn't be a level. Weight in a distant band can pull a mark far out, and the centre too.", "The shares of the highest filled and the lowest empty state are means over any states that are degenerate with them. Those within 0.3 eV can differ, since a flatter band nearby can outweigh that state.", "The rest of the states lies in shells that aren't named, such as most elements' outer s, or in no orbital, as between the atoms. Most metals' empty p shells aren't projected on, so their neighbours' counts and shares take in part of that weight.", "The empty d shell of Sr is projected on for the shares, and not for the counts.", "The d shells of Sr and La are wide enough to take in part of the neighbours' states, so their weight in the filled states can be too high.", "The f shell of La is empty in the free atom, so its count is mixed in from other states, and its weight in the filled states depends much on the projection.", "r²SCAN puts the empty f levels of La too low, so their share of the lowest empty states can be too high.", "These states are calculated without spin–orbit coupling, which would split Se 4p.", "The remaining notes are on the crystal's structure and ground state.", "r²SCAN+rVV10 puts Cu's and Ag's filled d levels too high, so such a compound's gap is typically 0.6 to 1.1 eV too narrow, and can close."], "values": {"filled_shells": {"Ag 4d": {"electrons_per_atom": 9.8, "centre_eV": -3.81, "lower_mark_eV": -4.5, "upper_mark_eV": -1.6}, "La 5d": {"electrons_per_atom": 1.9, "centre_eV": null, "lower_mark_eV": null, "upper_mark_eV": -0.9}, "La 4f": {"electrons_per_atom": 0.2, "centre_eV": -1.21, "lower_mark_eV": -4.1, "upper_mark_eV": -0.3}, "Se 4p": {"electrons_per_atom": 4.9, "centre_eV": -1.73, "lower_mark_eV": -3.7, "upper_mark_eV": -0.5}, "S 3p": {"electrons_per_atom": 5.0, "centre_eV": -2.55, "lower_mark_eV": -4.6, "upper_mark_eV": -0.8}}, "shares_within_0.3_eV_of_the_valence_band_top_percent": {"Se 4p": 59, "S 3p": 15, "Ag 4d": 13, "La 4f": 4, "La 5d": 4, "Sr 4d": 2, "the rest": 3}, "shares_within_0.3_eV_of_the_conduction_band_bottom_percent": {"La 5d": 60, "Sr 4d": 21, "Se 4p": 6, "La 4f": 3, "Ag 4d": 3, "S 3p": 2, "the rest": 6}, "shares_of_the_highest_filled_state_percent": {"Se 4p": 64, "S 3p": 13, "Ag 4d": 12, "La 4f": 7, "the rest": 4}, "shares_of_the_lowest_empty_state_percent": {"La 5d": 60, "Sr 4d": 24, "Se 4p": 5, "Ag 4d": 4, "S 3p": 3, "the rest": 5}}, "structure": {"cell": {"a": 4.251, "b": 13.63, "c": 10.77}, "sites": [["Ag", "4c", 0, 0.4772, 0.25], ["Sr", "4c", 0, 0.7426, 0.25], ["La", "4a", 0, 0, 0], ["Se", "8f", 0, 0.352, 0.065], ["S", "4c", 0, 0.0852, 0.25]], "relaxed_in": "r²SCAN+rVV10", "starting_structure": "a calculated one from the Open Quantum Materials Database"}, "ground_state": {"method": "r²SCAN+rVV10", "program": "our DFT code", "energy_above_hull_meV_per_atom": 26, "magnetic_order": "none"}, "notes_on_the_results": {"notes": ["Part of La 5d lies far down, among the s bands, which pull its lower mark down to −10.8 eV, and can pull its centre too, which comes out at −3.06 eV, so neither is given as a value."]}, "run_times": {"this_property": ["Our DFT code, r²SCAN+rVV10 single point with density of states, 2 runs (12 atoms, 108 k-points, 1,176-point k-mesh for the density of states): 38 to 44 s each on 16 vCPUs (AMD EPYC).", "Of these, the runs added for the analysis of the shells (methods run: r²SCAN+rVV10) used 10 vCPU-minutes.", "Of these, the runs added for the analysis of the band edges (methods run: r²SCAN+rVV10) used 12 vCPU-minutes.", "A calculation may also rest on runs that weren't added for it."]}}